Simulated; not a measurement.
{"formula": "MgHg2CdSe4", "space_group": "I-42m", "property": "Pockels effect", "method": {"name": "r²SCAN perturbation theory for χ⁽²⁾, the Raman tensors and the Born charges, and r²SCAN+rVV10 finite displacements for the vibrations at Γ, in a clamped cell at 0 K and at low optical frequency", "program": "The DFT code, with our own scripts for combining those by Veithen, Gonze and Ghosez's formula", "known_error": "The error of these figures isn't known, since our tests against measurement counted no such run."}, "notes": ["The values leave out spin–orbit coupling.", "The remaining notes are on the crystal's structure and ground state.", "Without spin–orbit coupling, a narrow gap in r²SCAN+rVV10 of a compound of Sb, Te, Hg or Tl can be too wide as well as too narrow."], "caution": "Some of these results are doubtful; see the notes after them.", "values": {"largest_r_pm_per_V": null, "largest_n3r_pm_per_V": null, "largest_n3r_over_the_permittivity_along_the_field_pm_per_V": null}, "structure": {"cell": {"a": 6.097, "c": 12.075}, "sites": [["Mg", "2a", 0, 0, 0], ["Hg", "4d", 0, 0.5, 0.25], ["Cd", "2b", 0, 0, 0.5], ["Se", "8i", 0.2445, 0.2445, 0.1208]], "relaxed_in": "r²SCAN+rVV10", "starting_structure": "a calculated one from the Alexandria database"}, "ground_state": {"method": "r²SCAN+rVV10", "program": "dft", "energy_above_hull_meV_per_atom": 28, "magnetic_order": "none"}, "notes_on_the_results": {"notes": ["This run failed a check, so its figures are only in these notes, as calculated, and aren't given as values. In r²SCAN+rVV10 the least direct gap is only 0.64 eV, under our limit of 0.7 eV, below which a response of third order depends strongly on the gap, and may not be converged.", "The electrons' response keeps r²SCAN's own gap, which is about 0.7 eV on its k-mesh, though a mesh can miss the band edges. The cell is clamped, as above its acoustic resonances, so the part that a piezoelectric strain adds is left out.", "r in pm/V, with its electrons' and its ions' parts in brackets, and x, y and z along a, b and c: r₄₁ = −12.2 (−4.59, −7.63), r₆₃ = −6.59 (−4.37, −2.21), and symmetry gives the rest.", "The largest coefficient for any polarisation of the light and direction of the field is 12.7 pm/V, for light polarised at θ = 47° from z and φ = 45° from x, and a field at θ = 74° from z and φ = 45° from x. The clamped permittivity along that field is 16.2.", "Of that coefficient, taken as positive, the electrons give +5.05 pm/V and the ions +7.64. The ions' largest part comes from the vibration at 26 cm⁻¹ (+6.26 pm/V, with its kinetic energy 36% on Hg, 31% on Cd and 29% on Se). An error of 0.06 eV/Å² in the force constants could change the largest r by up to about 1.59 pm/V.", "The electrons' refractive index n at low frequency is 2.797 for light polarised across c and 2.732 along it. A field E changes the refractive index n by −n³rE/2.", "The product n³r reaches 269 pm/V, for about the same light and field as r.", "The ratio of n³r to the clamped permittivity along the field reaches 17.0 pm/V, for light polarised at θ = 51° from z and φ = 45° from x, and a field at θ = 58° from z and φ = 45° from x. There n is 2.771, the clamped permittivity is 15.3, and r is 12.2 pm/V, of which the electrons give +5.21 pm/V and the ions +7.03. The ions' largest part comes from the vibration at 26 cm⁻¹ (+5.41 pm/V, with its kinetic energy 36% on Hg, 31% on Cd and 29% on Se). An error of 0.06 eV/Å² in the force constants could change the r in the largest n³r over the permittivity by up to about 1.38 pm/V."]}, "run_times": {"this_property": ["r²SCAN DFPT Raman tensors and χ⁽²⁾ with their ground state (8 atoms, 4×4×4 k-mesh, 7×7×7 k-mesh for the density and further k-points of its own for the field's response): 7.7 min on 16 vCPUs (AMD EPYC).", "r²SCAN+rVV10 finite-difference Γ-point phonons with their ground state, 2 runs (8 atoms): 82 s (200 k-points) and 4.2 min (800 k-points) on 16 vCPUs (AMD EPYC).", "r²SCAN DFPT permittivity and Born charges with their ground state (8 atoms, 200 k-points, further k-points of its own for the field's response): 44 s on 16 vCPUs (AMD EPYC).", "Together these used 3.7 vCPU-hours."]}}